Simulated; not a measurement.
{"formula": "ScVO4", "space_group": "I4_1/a", "property": "point defect", "of": {"defect": "V on Sc's site"}, "method": {"name": "DD-RSH-CAM supercell at one k-point, with the atoms held where r²SCAN left them after a search in PBEsol, and corrected for its size", "program": "VASP 6.6.1, with our DFT code for the band gap and the permittivities, and pydefect 0.10.1 for the correction", "known_error": "This sort of defect wasn't checked systematically, but donors' levels deeper than 0.1 eV were 0.4 eV from measured ones on average, and anion vacancies' 0.2 eV."}, "notes": ["Charges from +2 to −2 were calculated, in a supercell of 96 atoms whose images lie 9.7 Å apart. There, at one mean-value k-point, away from Γ, VASP relaxed 23 defect structures with PBEsol, and then, with r²SCAN, the best at each charge that the defect held. A relaxation stops, often at its first step in the second functional, once it is predicted to gain under 4 meV more in the first or 8 meV in the second, and that gain is counted. One that runs out of steps may have up to 50 meV left. The size correction (after Kumagai and Oba) uses a static permittivity of 16 to 25 by axis.", "The remaining notes are on the crystal's structure and ground state.", "In our tests on thirteen oxides of pentavalent V, the gap in r²SCAN was from 13% narrower than the measured one to 30% wider, and more often wider."], "caution": "Some of these results are doubtful; see the notes after them.", "structure": {"origin_choice": 2, "cell": {"a": 4.851, "c": 10.621}, "sites": [["Sc", "4a", 0, 0.25, 0.125], ["V", "4b", 0, 0.25, 0.625], ["O", "16f", 0.1617, 0.0111, 0.2928]], "relaxed_in": "r²SCAN", "starting_structure": "a calculated one from the Open Quantum Materials Database"}, "values": {"stable_charges": null, "transition_levels": null}, "ground_state": {"method": "r²SCAN", "program": "our DFT code", "energy_above_hull_meV_per_atom": 24, "magnetic_order": "none"}, "notes_on_the_results": {"notes": ["VASP then ran DD-RSH-CAM on five of the defect's structures and on the perfect cell, with the atoms held. Those are the states that were stable in r²SCAN or might become so, and the hybrid hasn't tested any other charge. The valence-band top is the perfect cell's highest level, moved by r²SCAN's step from its k-point to the true top, and the gap of 4.9 eV is DD-RSH-CAM's by our DFT code. DD-RSH-CAM's share of exact exchange falls from 100% at short range to 18% at long range, which is the inverse of the crystal's electronic permittivity, and is half way between at 0.3 Å. Where a band edge is made of d levels whose shell isn't full, DD-RSH-CAM's gap can be far too wide: by 1 to 3 eV in the monoxides from MnO to NiO (Liu et al., 2020, J. Phys.: Condens. Matter 32, 015502). In our tests it is 0.7 eV too wide in TiO₂, whose shell is empty, and in LiCoO₂, whose cobalt has no moment, it is 6.5 eV where HSE06 gives 4.2.", "Its levels in DD-RSH-CAM aren't settled, since not every run finished soundly.", "Counting from the valence-band top, the study from r²SCAN's energies, in HSE06's gap of 4.0 eV, has (+2/+1) at 1.52 eV; (+1/0) at 2.15 eV; (0/−1) at 3.33 eV. That puts (+2/+1) 2.46 eV, (+1/0) 1.83 eV and (0/−1) 0.65 eV below HSE06's conduction-band bottom.", "These further numbers aren't settled. By DD-RSH-CAM's own states, at +2, +1, 0 and −2, (+2/+1) lies 0.71 eV above the valence-band top, (+1/0) lies 1.62 eV above the valence-band top and (0/−2) lies 1.51 eV below the conduction-band bottom.", "The remaining notes are on the crystal's structure and ground state.", "The crystal lies 24 meV per atom above another structure of this formula, a measured one (COD 4501809) in space group I4_1/amd."]}, "run_times": {"this_property": ["Our DFT code, r²SCAN DFPT permittivity and Born charges with their ground state (12 atoms, 128 k-points, further k-points of its own for the field's response): 7 s on 16 vCPUs (AMD EPYC).", "Our DFT code, RPA@r²SCAN dielectric matrix at one q-point with its ground state (12 atoms, 9 k-points, 1,122 empty bands, 150 eV screening cutoff): 15 s on 16 vCPUs (AMD EPYC).", "Our DFT code, DD-RSH-CAM single point (12 atoms, 75 k-points): 19 s on 16 vCPUs (AMD EPYC).", "Our DFT code, DD-RSH-CAM's screened stand-in single point with band energies (12 atoms, 75 k-points, bands at 1 k-point): 40 s on 16 vCPUs (AMD EPYC).", "Our DFT code, r²SCAN single point (12 atoms, 75 k-points): 4 s on 4 vCPUs (AMD EPYC).", "Our DFT code, HSE06 single point with band energies (12 atoms, 75 k-points, bands at 1 k-point): 24 s on 16 vCPUs (AMD EPYC).", "Our DFT code, r²SCAN single point with band energies (12 atoms, 147 k-points, bands at 4 k-points): 6 s on 4 vCPUs (AMD EPYC).", "Our DFT code, r²SCAN DFPT Γ-point phonons, permittivity and Born charges with their ground state (12 atoms, 128 k-points, further k-points of its own for the field's response): 15 s on 16 vCPUs (AMD EPYC).", "pydefect, finite-size charge corrections, 24 runs: 2 to 4 s each on 4 vCPUs, summing to 66 s.", "Its runs, timed or not, include those on the perfect crystal, and the semilocal search for the defect's structures."]}}